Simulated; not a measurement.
{"material": "amorphous Si₆₆Mg₂₀Ge₁₄ oxide", "nominal_atomic_percent": {"Ge": 5.0, "Mg": 7.14, "O": 64.29, "Si": 23.57}, "how_its_cells_were_made": "The learned potential PET-MAD-S 1.6 cooled 6 melts of about 99 atoms (starting temperature 3700 to 4300 K) at 82 to 95 K/ps, with its pressure corrected to DFT's, to 45% of their starting temperature, and then to 300 K in a few ps. VASP, in r²SCAN+rVV10 without spin, then relaxed each glass's atoms and volume at 0 K. Springs kept the hot anions from pairing. So fast a quench leaves more disorder than a real glass has, and the composition may really crystallise or unmix.", "cell": "Number 6 of 6. One cell's values scatter about the glass's.", "atoms_in_the_cell": {"Ge": 5, "Mg": 7, "O": 63, "Si": 23}, "structure": {"method": "A learned potential's quench, last relaxed in r²SCAN+rVV10 by our DFT code.", "cubic_cell_side_angstrom": 10.953, "positions_angstrom": {"Ge": [[8.46, 3.69, 3.52], [9.43, 6.86, 2.0], [9.57, 8.77, 7.38], [2.98, 10.69, 7.05], [6.53, 1.82, 5.0]], "Mg": [[1.95, 5.25, 8.46], [7.79, 2.36, 0.8], [10.18, 1.35, 4.84], [1.16, 2.28, 7.1], [5.94, 5.43, 2.16], [1.7, 10.61, 9.77], [3.53, 7.26, 0.1]], "O": [[10.12, 5.34, 2.46], [10.03, 7.26, 0.43], [5.54, 2.67, 3.86], [9.38, 9.8, 1.27], [4.08, 7.52, 6.88], [0.49, 0.4, 0.5], [1.41, 3.85, 2.06], [2.23, 10.43, 3.76], [9.64, 2.52, 0.54], [6.42, 0.12, 5.02], [7.25, 4.07, 8.75], [4.13, 4.09, 2.23], [2.13, 9.21, 6.58], [5.32, 8.26, 9.12], [8.75, 3.71, 6.7], [3.58, 8.51, 2.25], [2.68, 3.3, 8.39], [0.3, 9.11, 10.29], [3.4, 6.41, 9.21], [5.15, 10.62, 10.56], [9.83, 10.54, 4.15], [1.04, 9.2, 1.81], [7.05, 9.94, 2.6], [0.79, 6.37, 9.55], [7.99, 1.65, 8.28], [3.07, 9.19, 10.0], [1.18, 1.63, 5.1], [5.13, 6.52, 3.44], [2.6, 6.13, 1.32], [1.63, 6.59, 6.51], [10.22, 1.38, 6.85], [7.51, 0.55, 0.54], [3.11, 10.84, 1.35], [7.99, 5.01, 4.59], [4.95, 1.74, 1.38], [7.43, 3.81, 2.12], [10.13, 5.86, 5.77], [10.1, 0.73, 9.44], [5.66, 5.89, 8.05], [3.2, 1.32, 10.26], [5.17, 9.02, 4.25], [1.14, 5.03, 4.34], [9.75, 7.76, 8.7], [9.77, 7.93, 3.31], [8.15, 2.13, 4.37], [8.77, 10.22, 7.71], [7.57, 6.48, 9.86], [4.42, 10.44, 8.0], [0.85, 4.23, 6.94], [2.95, 7.66, 4.53], [10.17, 8.5, 5.83], [6.34, 2.64, 6.53], [7.24, 8.8, 0.23], [5.47, 6.65, 0.54], [3.0, 3.84, 10.93], [0.89, 2.52, 10.04], [3.13, 1.88, 3.33], [8.02, 6.14, 7.2], [7.82, 8.87, 4.84], [3.53, 0.67, 5.68], [7.73, 6.61, 1.62], [1.77, 0.52, 8.0], [10.21, 3.23, 3.64]], "Si": [[4.56, 7.02, 8.33], [2.49, 9.72, 2.34], [4.17, 0.65, 0.44], [2.46, 0.93, 4.46], [4.5, 9.64, 9.42], [10.65, 1.66, 10.68], [0.32, 4.39, 3.1], [2.69, 7.77, 6.1], [10.9, 9.83, 0.81], [9.33, 0.79, 8.03], [6.61, 9.71, 4.14], [0.72, 5.38, 5.87], [7.75, 10.08, 1.13], [4.43, 2.56, 2.72], [9.4, 9.07, 4.42], [2.73, 4.58, 1.39], [6.94, 7.21, 0.24], [10.8, 7.51, 9.99], [4.28, 7.81, 3.6], [8.71, 5.2, 6.06], [7.15, 5.68, 8.52], [2.49, 2.76, 9.86], [7.55, 3.01, 7.56]]}}, "density": {"method": "The volume that VASP's r²SCAN+rVV10 gave after the learned potential's quench.", "known_error": "It was 4% from the measured density (root mean square) in 45 oxide glasses and dense films.", "g_per_cm3": 2.76}, "thermal_conductivity": {"method": "Calculated by the harmonic theory of Allen and Feldman, in r²SCAN+rVV10 without spin, by our plane-wave PAW DFT code. That relaxed the cell's atoms again at its volume, to 0.003 eV/Å, and found its force constants by perturbation theory, at 500 eV and Γ. They were interpolated to 4×4×4 wavevectors, with the long-ranged forces of the Born charges. A mode's diffusivity sums its couplings to the others by the heat flux, and we gave that sum's delta function a Gaussian's standard deviation of 1.4 meV, which is four spacings of the lower half of the modes. The modes have Bose–Einstein statistics, and the structure is frozen at every temperature. Anharmonicity, the long free paths of sound waves, any electrons' heat and a film's interfaces are left out.", "known_error": "It usually reads low, and it failed its check on films. For about 55 bulk oxide glasses at room temperature, it gave a median 0.8 of the measured value, and 0.65 to 1.1 for eight in ten. About a quarter of those were measured as diffusivities, which we multiplied by our own heat capacities. For 19 oxide and nitride films the median was 0.8 too, but that range was 0.5 to 1.6, and it predicted the changes between one laboratory's films no better than assuming none. In–Zn and In–Ga–Zn oxides read 0.45 to 0.75, and no oxide of Hf or Zr could be checked. Other temperatures are nearly unchecked, and the cold values can be much lower still, as Si₃N₄'s was at 100 K.", "at_300_k_w_per_m_k": 0.806, "along_x_y_and_z_at_300_k_w_per_m_k": [0.74, 0.813, 0.865], "by_temperature_w_per_m_k": {"100 K": 0.423, "150 K": 0.577, "200 K": 0.68, "250 K": 0.752, "300 K": 0.806, "400 K": 0.88, "500 K": 0.927, "600 K": 0.958}}, "dielectric_response": {"method": "Perturbation theory in r²SCAN+rVV10 by our DFT code, on a shifted 2×2×2 mesh, with the ions' part from the harmonic modes at Γ. One soft mode can dominate that part in a cell.", "known_error": "These weren't themselves checked against measurements. In 356 oxide cells both constants were a median 2% above those of a method in VASP, whose static constant erred by about 25% against measured oxides. That one was 1.6 to 1.8 times too high for five of nine films with much La or Zr, and only 0.4 to 0.6 of the four highest measured constants, those of Nb₂O₅, SrTa₂O₆, LaLuO₃ and a bismuth borate.", "electronic_dielectric_constant": 2.44, "static_dielectric_constant": 5.63, "mean_born_charges_e": {"Ge": 3.16, "Mg": 2.07, "O": -1.65, "Si": 3.19}}, "run_times": ["r²SCAN+rVV10 relaxation, perturbation theory with a field and Allen–Feldman sums in our DFT code (98 atoms): 403 s on 16 vCPUs (AMD EPYC)."]}